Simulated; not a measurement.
{"formula": "MgSe", "space_group": "R-3m", "property": "one free layer's structure and bands, and the energy to peel it off the crystal", "method": {"name": "r²SCAN+rVV10, with HSE06 for the gap that is marked so", "program": "dft", "known_error": "In our tests its exfoliation energies lay within the wide scatter of measurements for three crystals and 35% under the one measurement for a fourth, the gaps of 11 monolayers were on average a fifth narrower than tunnelling spectra give on a substrate (which itself narrows them), and the ionisation energies of three dichalcogenides were within 0.15 eV of the usual values on a substrate, so that with the narrow gaps their affinities came out 0.4 to 0.6 eV too large, while wide-gap BN's ionisation energy was 1.5 eV too small. Those tests were all without HSE06."}, "notes": ["The layer's values leave out spin–orbit coupling.", "The shortest contact between the crystal's layers is Se–Se.", "The layer was relaxed with about 14 Å of vacuum between its images, keeping its symmetry, and wasn't tested for distortions or unstable vibrations. Its cell is converged to about 0.3% by its stress, with any steps made between relaxations in fixed cells.", "The space group and the ground state are the bulk crystal's, as are the sizes of the errors in the later notes, though their warnings about the method hold for the layer too.", "The remaining notes are on the crystal's structure and ground state.", "The gap in r²SCAN+rVV10 is typically 20 to 30% too narrow, by our tests."], "caution": "Some of these results are doubtful; see the notes after them.", "structure": {"free_layer": {"layer_group_in_its_standard_setting": "p-3m1", "cell": {"a": 4.323, "b": 4.323, "gamma": 120.0}, "columns": ["element", "x", "y", "height_Å"], "atoms": [["Mg", 0.3333, 0.6667, -1.079], ["Mg", 0.6667, 0.3333, 1.079], ["Se", 0.6667, 0.3333, -1.605], ["Se", 0.3333, 0.6667, 1.605]], "relaxed_in": "r²SCAN+rVV10"}, "bulk_crystal": {"cell": {"a": 4.323, "c": 21.577}, "sites": [["Mg", "6c", 0, 0, 0.2168], ["Se", "6c", 0, 0, 0.0923]], "relaxed_in": "r²SCAN+rVV10", "starting_structure": "a calculated one from the Alexandria database"}}, "values": {"exfoliation_energy_meV_per_Å2": 7.3, "exfoliation_energy_meV_per_atom": 30, "exfoliation_energy_from_a_better_stacking_meV_per_Å2": 18.0, "layer_band_gap_eV": 3.84, "layer_gap_is_direct": false, "layer_least_direct_gap_eV": 4.06, "layer_valence_top_at": "a point 0.4 of the way from Γ to K", "layer_conduction_bottom_at": "Γ", "layer_band_gap_hse06_eV": 4.18, "layer_ionisation_energy_eV": 6.58, "layer_electron_affinity_eV": 2.74, "layer_magnetic_order": "none", "layer_thickness_between_outermost_nuclei_Å": 3.21, "layer_strain_when_freed_percent": 0.0, "layer_spacing_in_the_crystal_Å": 7.19, "shortest_contact_between_layers_Å": 3.98}, "ground_state": {"method": "r²SCAN+rVV10", "program": "dft", "energy_above_hull_meV_per_atom": 146, "magnetic_order": "none"}, "notes_on_the_results": {"notes": ["By an estimate from runs of rigid layers, the crystal would gain 10.7 meV/Å² by sliding its layers to another stacking.", "Where the edges lie is less sure than the gap, since other valleys may come close.", "In HSE06, by the DFT code, at the same positions and without spin–orbit coupling, the layer's gap is 4.18 eV, indirect by 0.23 eV. The crystal's gap in HSE06 is 3.34 eV.", "The remaining notes are on the crystal's structure and ground state.", "The crystal lies 146 meV per atom above another structure of this formula, a measured one (COD 9008673) in space group Fm-3m."]}, "run_times": {"this_property": ["r²SCAN+rVV10 single point, 23 runs (4 atoms): from 6 s to 11 s (both of those: 144 k-points) on 4 vCPUs (Intel Xeon), summing to 3.5 min.", "r²SCAN+rVV10 relaxation in a fixed cell, 2 runs (4 atoms, 36 k-points, cell with vacuum, 3 steps): 9 to 13 s each on 4 vCPUs (Intel Xeon).", "r²SCAN+rVV10 single point with band energies, 2 runs (4 atoms, 36 k-points, cell with vacuum): 9 s (bands at 19 k-points) and 14 s (bands at 51 k-points) on 4 vCPUs (Intel Xeon).", "HSE06 single point with band energies, 2 runs (4 atoms): 12 s (36 k-points, bands at 3 k-points, cell with vacuum) and 16 s (108 k-points, bands at 1 k-point) on 16 vCPUs.", "Together these used 24 vCPU-minutes."]}}